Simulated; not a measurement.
{"formula": "Sn3(AsO4)F3", "space_group": "R3", "property": "phonon spectrum", "method": {"name": "harmonic phonons by finite displacements in r²SCAN", "program": "Our DFT code for the forces and phonopy 4.13 for the interpolation, with our own scripts for the force constants and sums", "known_error": "In our tests of r²SCAN, 11 of 136 crystals with a measured structure had an imaginary mode, and in 7 crystals whose lowest mode was at 20i to 73i cm⁻¹, VASP's lay within 9 cm⁻¹ of it."}, "notes": ["The force constants are from frozen waves at 4 distinct wavevectors, on a superlattice that is at least 9 Å across.", "The LO–TO splitting is from Born charges and ε∞ found by perturbation theory in our DFT code with r²SCAN.", "The optical frequencies at Γ are without the shift of the longitudinal modes.", "The zone's boundary is listed only where a wave doubles the cell.", "The dispersion's lines are in the reciprocal axes of the conventional cell, and run from Γ up to the wave that doubles the primitive cell. A point with * is interpolated, which is least sure for the lowest branches, and can make a real mode imaginary. At ζ = 0 the longitudinal modes have their shift for that direction. On a superlattice under 10 Å across, a low mode with * can be off by half or more, as one was in our test of HfVGe.", "A negative frequency is an imaginary one.", "Wavevectors q are in the reciprocal axes of the conventional cell. After ≡ comes the shortest equivalent one.", "The values leave out spin–orbit coupling.", "The remaining notes are on the crystal's structure and ground state.", "The gap in r²SCAN is typically 20 to 30% too narrow, by our tests."], "caution": "Some of these results are doubtful; see the notes after them.", "values": {"has_imaginary_modes": true, "most_imaginary_frequency_cm-1": -16, "most_imaginary_at": "q = (1/2, 0, 1/2)", "highest_frequency_cm-1": 874, "optical_frequencies_at_gamma_cm-1": [58, 58, 69, 83, 83, 99, 106, 106, 109, 156, 156, 192, 201, 201, 213, 243, 243, 245, 311, 311, 367, 404, 416, 416, 435, 435, 762, 838, 838, 848], "highest_longitudinal_frequency_at_gamma_cm-1": 874, "frequencies_at_zone_boundary_cm-1": {"q = (1/2, 0, 1/2)": [-16, 31, 47, 58, 65, 76, 83, 93, 98, 116, 121, 125, 137, 157, 167, 194, 212, 216, 239, 245, 257, 316, 317, 383, 388, 407, 453, 455, 475, 788, 828, 829, 857], "q = (0, 0, 3/2) ≡ (0, 1, 1/2)": [-14, 30, 30, 46, 57, 57, 72, 93, 93, 129, 129, 130, 142, 164, 164, 209, 209, 209, 244, 247, 247, 310, 310, 394, 394, 394, 452, 465, 465, 785, 828, 828, 851], "q = (0, 1/2, 1) ≡ (1/2, 1/2, 0)": [26, 36, 44, 56, 64, 67, 77, 86, 100, 108, 119, 126, 140, 156, 197, 201, 207, 218, 245, 249, 254, 315, 324, 374, 395, 410, 429, 445, 480, 763, 844, 849, 864]}, "dispersion_cm-1": {"(ζ, 0, 0)": {"ζ = 0": [0, 0, 0, 58, 69, 72, 83, 87, 99, 106, 109, 126, 155, 174, 192, 201, 212, 213, 243, 245, 255, 311, 323, 367, 404, 416, 430, 435, 490, 762, 838, 848, 868], "ζ = 3/4*": [31, 35, 44, 55, 61, 66, 80, 82, 104, 107, 118, 126, 138, 160, 196, 202, 209, 215, 246, 249, 255, 316, 322, 375, 395, 414, 429, 441, 480, 763, 847, 849, 861], "ζ = 3/2": [26, 36, 44, 56, 64, 67, 77, 86, 100, 108, 119, 126, 140, 156, 197, 201, 207, 218, 245, 249, 254, 315, 324, 374, 395, 410, 429, 445, 480, 763, 844, 849, 864]}, "(ζ, ζ, 0)": {"ζ = 0": [0, 0, 0, 58, 69, 72, 83, 87, 99, 106, 109, 126, 155, 174, 192, 201, 212, 213, 243, 245, 255, 311, 323, 367, 404, 416, 430, 435, 490, 762, 838, 848, 868], "ζ = 1/3*": [22, 30, 40, 55, 63, 71, 78, 88, 97, 107, 116, 127, 144, 160, 196, 202, 208, 216, 245, 248, 254, 314, 323, 371, 398, 412, 430, 442, 483, 763, 842, 848, 865], "ζ = 1/2": [26, 36, 44, 56, 64, 67, 77, 86, 100, 108, 119, 126, 140, 156, 197, 201, 207, 218, 245, 249, 254, 315, 324, 374, 395, 410, 429, 445, 480, 763, 844, 849, 864]}, "(0, 0, ζ)": {"ζ = 0": [0, 0, 0, 58, 58, 70, 83, 83, 105, 106, 106, 123, 155, 155, 192, 201, 201, 215, 243, 243, 269, 311, 311, 390, 416, 416, 435, 435, 463, 789, 838, 838, 874], "ζ = 3/4*": [24, 39, 46, 62, 67, 69, 72, 85, 99, 115, 116, 119, 133, 159, 171, 202, 208, 224, 234, 245, 258, 313, 317, 381, 385, 420, 445, 449, 477, 776, 842, 843, 853], "ζ = 3/2": [-14, 30, 30, 46, 57, 57, 72, 93, 93, 129, 129, 130, 142, 164, 164, 209, 209, 209, 244, 247, 247, 310, 310, 394, 394, 394, 452, 465, 465, 785, 828, 828, 851]}}, "density_of_states": {"bin_width_cm-1": 50, "percent_of_modes": [9, 17, 14, 7, 14, 3, 6, 6, 6, 6, 0, 0, 0, 0, 0, 3, 6, 3], "percent_imaginary": 0.6}, "mean_frequency_cm-1": null, "zero_point_energy_meV_per_atom": null, "vibrational_entropy_J_per_K_mol_atoms": null, "isochoric_heat_capacity_J_per_K_mol_atoms": null}, "structure": {"cell": {"a": 12.159, "c": 4.744}, "sites": [["Sn", "9b", 0.0938, 0.5454, 0], ["As", "3a", 0, 0, 0.8371], ["O", "3a", 0, 0, 0.4778], ["O", "9b", 0.0544, 0.1515, 0.9385], ["F", "9b", 0.1295, 0.3977, 0.0729]], "relaxed_in": "r²SCAN", "starting_structure": "a calculated one from the Alexandria database"}, "ground_state": {"method": "r²SCAN", "program": "our DFT code", "energy_above_hull_meV_per_atom": 163, "magnetic_order": "none"}, "notes_on_the_results": {"notes": ["There are imaginary modes at 2 of the 4 wavevectors that were calculated. The lowest calculated mode is 16i cm⁻¹ at q = (1/2, 0, 1/2). It has 47% of its kinetic energy on O, 28% on F and 21% on Sn. O moves furthest. So the crystal would probably distort at 0 K, unless zero-point motion prevents it. Heat can make such a structure stable, which harmonic phonons can't show.", "The sums over the modes don't count as values, since they need every mode to be real. With every imaginary mode, which is 0.6% of all, taken as a real one of the same size, the sums over the zone give a mean frequency of 280 cm⁻¹, a zero-point energy of 52.1 meV per atom, and at 298 K an entropy of 30.1 and a heat capacity of 20.6 J/(K·mol of atoms). The lowest gap in the spectrum runs from 224 to 232 cm⁻¹."]}, "run_times": {"this_property": ["Our DFT code, r²SCAN single point, 100 runs: from 16 s (11 atoms, 56 k-points) to 68 s (22 atoms, 28 k-points) on 4 vCPUs (Intel Xeon), summing to 69 min.", "Our DFT code, r²SCAN DFPT permittivity and Born charges with their ground state (11 atoms, 54 k-points, further k-points of its own for the field's response): 10 s on 16 vCPUs (AMD EPYC).", "phonopy, phonon spectrum and thermal properties from given force constants (11 atoms): 5 s on 4 vCPUs (AMD EPYC).", "phonopy, phonon density of states from given force constants (11 atoms): 3 s on 4 vCPUs (AMD EPYC).", "phonopy, phonon dispersion from given force constants (11 atoms): 2 s on 4 vCPUs (AMD EPYC).", "Together these used 4.6 vCPU-hours."]}}